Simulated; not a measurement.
{"formula": "C34H26F2N10O4Pd", "space_group": "P-1", "property": "Bader charges", "method": {"name": "r²SCAN+rVV10, with Bader's analysis of the density", "program": "our DFT code", "known_error": "In our tests on over 100 crystals, our DFT code's and VASP's mean charges of an element differed by 0.01 e in the median, and by about 0.3 e at most, in perchlorates, where our DFT code's match a calculation with all the electrons."}, "notes": ["Sites are numbered by element in the order of the structure's list, and are given only where an element's atoms differ by 0.05 e or more.", "A Bader charge is not an oxidation state: in a salt it's usually smaller, and in an alloy it also counts how the atoms share the space.", "Our own script averages the atoms' charges, and gives any maximum of the density on a bond between two like atoms of a non-metal or metalloid to those atoms."], "caution": "The crystal's structure or ground state is in some doubt; see the notes after the results.", "values": {"mean_charges_e": {"Pd": 0.83, "C": 0.15, "O": -0.52, "N": -0.48, "H": 0.09, "F": -0.69}, "charges_of_unlike_sites_e": {"C1": 0.51, "C2": 0.48, "C3": 0.51, "C4": 0.01, "C5": -0.01, "C6": 0.0, "C7": 0.45, "C8": -0.02, "C9": -0.03, "C10": -0.02, "C11": 0.45, "C12": -0.04, "C13": -0.03, "C14": 0.0, "C15": 0.0, "C16": 0.29, "C17": 0.01, "N1": -1.27, "N2": -0.62, "N3": -0.71, "N4": -0.06, "N5": 0.29, "H1": 0.11, "H2": 0.07, "H3": 0.11, "H4": 0.1, "H5": 0.09, "H6": 0.09, "H7": 0.09, "H8": 0.1, "H9": 0.06, "H10": 0.09, "H11": 0.08, "H12": 0.08, "H13": 0.07}, "mean_basin_volumes_Å3": {"Pd": 15.8, "C": 10.6, "O": 16.4, "N": 11.0, "H": 6.3, "F": 16.2}}, "structure": {"cell": {"a": 8.669, "b": 9.611, "c": 10.413, "alpha": 108.02, "beta": 92.27, "gamma": 109.44}, "sites": [["Pd", "1a", 0, 0, 0], ["C", "2i", 0.0894, 0.062, 0.2956], ["C", "2i", 0.1153, 0.5662, 0.6784], ["C", "2i", 0.1581, 0.8607, 0.1533], ["C", "2i", 0.1384, 0.4495, 0.5734], ["C", "2i", 0.1612, 0.0499, 0.4108], ["C", "2i", 0.2322, 0.8423, 0.264], ["C", "2i", 0.2214, 0.7237, 0.7207], ["C", "2i", 0.2348, 0.9389, 0.3952], ["C", "2i", 0.2735, 0.4891, 0.5068], ["C", "2i", 0.2894, 0.3227, 0.1156], ["C", "2i", 0.3496, 0.2147, 0.0282], ["C", "2i", 0.357, 0.7609, 0.6516], ["C", "2i", 0.3825, 0.645, 0.5463], ["C", "2i", 0.3933, 0.4744, 0.1854], ["C", "2i", 0.3775, 0.5839, 0.9154], ["C", "2i", 0.4403, 0.4785, 0.8307], ["C", "2i", 0.4814, 0.7362, 0.9853], ["O", "2i", 0.1851, 0.2797, 0.7694], ["O", "2i", 0.396, 0.225, 0.6951], ["N", "2i", 0.0891, 0.9697, 0.169], ["N", "2i", 0.1784, 0.8293, 0.8238], ["N", "2i", 0.2372, 0.0656, 0.9606], ["N", "2i", 0.2903, 0.9667, 0.8737], ["N", "2i", 0.3342, 0.3188, 0.7613], ["H", "2i", 0.0302, 0.1463, 0.3013], ["H", "2i", 0.05, 0.3305, 0.5462], ["H", "2i", 0.1527, 0.7892, 0.0485], ["H", "2i", 0.1597, 0.1262, 0.5116], ["H", "2i", 0.1592, 0.2854, 0.1262], ["H", "2i", 0.2892, 0.755, 0.2468], ["H", "2i", 0.2932, 0.9287, 0.4841], ["H", "2i", 0.2478, 0.5432, 0.9257], ["H", "2i", 0.2932, 0.3996, 0.4231], ["H", "2i", 0.3473, 0.5568, 0.2524], ["H", "2i", 0.4401, 0.8823, 0.6821], ["H", "2i", 0.436, 0.82, 0.0513], ["H", "2i", 0.4864, 0.6765, 0.4929], ["F", "2i", 0.0147, 0.4733, 0.2558]], "relaxed_in": "r²SCAN+rVV10", "starting_structure": "a measured one from the Crystallography Open Database"}, "ground_state": {"method": "r²SCAN+rVV10", "program": "our DFT code", "energy_above_hull_meV_per_atom": 377, "magnetic_order": "none"}, "notes_on_the_results": {"notes": ["The basins leave out 3% of the cell, where the density is under 0.001 electrons per bohr³.", "The remaining notes are on the crystal's structure and ground state.", "The crystal's relaxation moved far from the starting structure.", "Its volume ends 7% smaller than in the measured structure from which it began. The calculation leaves out thermal and zero-point expansion.", "In our tests on crystals of molecules, so narrow a gap in r²SCAN+rVV10 was typically 25 to 40% narrower than HSE06's."]}, "run_times": {"this_property": ["Our DFT code, r²SCAN+rVV10 single point with Bader charges (77 atoms, 60 k-points): 64 s on 16 vCPUs (Intel Xeon)."]}}